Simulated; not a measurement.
{"formula": "DyCoO3", "space_group": "Pnma", "property": "lattice thermal conductivity", "of": {"temperature_K": 600}, "method": {"name": "the phonons' Boltzmann equation with three-phonon, four-phonon and isotope scattering, and wave-like tunnelling between branches, on forces from r²SCAN+U", "program": "Our DFT code, phono3py 4.13 and FourPhonon 1.3, with our own scripts for the force constants", "known_error": "In our test of r²SCAN near 300 K on 44 crystals that are bonded in three dimensions, it lay typically 13% above single crystals' measured values and 50% above polycrystals', and one in ten was off by a factor of 2."}, "notes": ["The conductivity is a mean over directions, for the perfect lattice as it is at 0 K, whether or not that survives to this temperature.", "The force constants were fitted to the forces in 70 randomly displaced supercells, with Born charges found by perturbation theory in our DFT code with r²SCAN+U.", "The strongest bonds set the cubic forces' share, which says little of a loosely held atom.", "The carriers' medians are weighted by the heat that each mode carries, and that of the free path needn't be the product of the other two. These medians follow whichever modes still carry the heat, so more scattering can raise them.", "Branches are counted from the lowest at each wavevector.", "The phonons' mesh has 315 wavevectors, and a listed mode's share of the heat is that of all its equivalent wavevectors together. The modes nearest Γ also stand for the longer waves that the mesh misses, so their shares, and those of the lowest frequencies, depend on the mesh.", "Tunnelling between branches is in the conductivity, and is left out of the shares of the heat and of the medians.", "The 4f levels of Dy, which scatter phonons and hold heat in a real crystal, are left out.", "Wavevectors q are in the reciprocal axes of the conventional cell.", "Our tests of these vibrations against measurement had no crystal with a partly filled 4f shell in the core.", "The remaining notes are on the crystal's structure and ground state.", "Dy is calculated as trivalent, with its 4f electrons held in the core, so their moment and levels are left out. Its PAW file is pslibrary's, regenerated with an added f projector that was set by agreement with VASP.", "In a compound of low-spin Fe, Co or Ni without moments, the gap in r²SCAN+U can be too wide as well as too narrow."], "caution": "The crystal's structure or ground state is in some doubt; see the notes after the results.", "structure": {"cell": {"a": 5.402, "b": 7.362, "c": 5.132}, "sites": [["Dy", "4c", 0.0687, 0.25, 0.4818], ["Co", "4a", 0, 0, 0], ["O", "4c", 0.4749, 0.25, 0.5963], ["O", "8d", 0.2004, 0.5489, 0.6955]], "relaxed_in": "r²SCAN+U (U = 2.3 eV on Co)", "starting_structure": "a measured one from the Crystallography Open Database"}, "values": {"conductivity_W_per_m_K": 4.8, "conductivity_by_axis_W_per_m_K": {"a": 4.9, "b": 4.8, "c": 4.7}, "isotopically_pure_conductivity_W_per_m_K": 4.8, "conductivity_in_100_nm_grains_W_per_m_K": 3.6, "conductivity_by_axis_within_one_100_nm_grain_W_per_m_K": {"a": 3.7, "b": 3.6, "c": 3.4}, "frequency_below_which_heat_is_carried_in_100_nm_grains_cm-1": {"50%": 81, "90%": 312}, "percent_of_heat_by_the_lowest_three_branches_in_100_nm_grains": 63, "lattice_thermal_diffusivity_mm2_per_s": 1.3, "isochoric_heat_capacity_MJ_per_m3_K": 3.74, "heat_carriers": {"median_free_path_nm": 32, "median_speed_km_per_s": 3.1, "median_lifetime_ps": 7.8, "percent_of_heat_capacity_that_carries_half_the_heat": 0.5}, "frequency_below_which_heat_is_carried_cm-1": {"50%": 72, "90%": 281}, "percent_of_heat_by_frequency_cm-1": {"0 to 50": 28, "50 to 100": 45, "100 to 150": 8, "150 to 200": 1, "200 to 250": 6, "250 to 300": 4, "300 to 350": 2, "350 to 400": 1, "400 to 450": 1, "over 450": 4}, "percent_of_heat_by_branch": {"1": 24, "2": 21, "3": 28, "4": 2, "5": 2, "6": 1, "7 to 60": 22}, "modes_that_carry_the_most_heat": [{"branch": 3, "at": "q = (0, 0, 1/9)", "equivalent_wavevectors": 2, "frequency_cm-1": 44, "speed_km_per_s": 5.8, "lifetime_ps": 40, "percent_of_heat": 6.0}, {"branch": 3, "at": "q = (0, 1/5, 0)", "equivalent_wavevectors": 2, "frequency_cm-1": 60, "speed_km_per_s": 6.2, "lifetime_ps": 15, "percent_of_heat": 3.6}, {"branch": 3, "at": "q = (1/7, 1/5, 1/9)", "equivalent_wavevectors": 8, "frequency_cm-1": 91, "speed_km_per_s": 5.1, "lifetime_ps": 7.3, "percent_of_heat": 3.2}, {"branch": 3, "at": "q = (1/7, 0, 1/9)", "equivalent_wavevectors": 4, "frequency_cm-1": 73, "speed_km_per_s": 5.8, "lifetime_ps": 10, "percent_of_heat": 3.2}, {"branch": 3, "at": "q = (1/7, 0, 0)", "equivalent_wavevectors": 2, "frequency_cm-1": 52, "speed_km_per_s": 5.4, "lifetime_ps": 18, "percent_of_heat": 3.0}, {"branch": 3, "at": "q = (1/7, 1/5, 0)", "equivalent_wavevectors": 4, "frequency_cm-1": 80, "speed_km_per_s": 5.5, "lifetime_ps": 9.5, "percent_of_heat": 2.9}, {"branch": 3, "at": "q = (0, 1/5, 1/9)", "equivalent_wavevectors": 4, "frequency_cm-1": 72, "speed_km_per_s": 5.7, "lifetime_ps": 7.6, "percent_of_heat": 2.4}, {"branch": 1, "at": "q = (1/7, 0, 0)", "equivalent_wavevectors": 2, "frequency_cm-1": 35, "speed_km_per_s": 3.8, "lifetime_ps": 27, "percent_of_heat": 2.3}], "heat_capacity_weighted_anharmonic_linewidth_percent_of_frequency": 3.0, "cubic_forces_at_classical_thermal_displacements_percent_of_harmonic": 20, "four_phonon_percent_of_heat_carrying_phonons_scattering": 9, "tunnelling_percent_of_conductivity": 11}, "ground_state": {"method": "r²SCAN+U", "program": "our DFT code", "energy_above_hull_meV_per_atom": 0, "magnetic_order_without_4f_moments": "none"}, "notes_on_the_results": {"notes": ["The conductivity would be 9% higher without four-phonon scattering, and unchanged in the relaxation-time approximation.", "Our own correction for the longest sound waves, which phono3py's mesh samples poorly, gives 15% of the conductivity.", "The grains' walls are taken to scatter every phonon. The conductivity in grains includes 0.51 W/(m K) of tunnelling, which was calculated again with the walls' scattering added to the modes' widths. The values by axis within one grain include tunnelling.", "Tunnelling isn't calculated again for the mean values without four-phonon scattering and with one isotope of each element, but is held at 0.51 W/(m K).", "By the fitted force constants, the lowest optical mode at Γ is 99 cm⁻¹, moving the atoms mostly along b, with 89% of its kinetic energy on Dy; and the lowest mode of the waves that double the cell, at q = (0, 1/2, 0), is 72 cm⁻¹, moving the atoms mostly along c, with 72% of its kinetic energy on Dy, 15% on Co and 13% on O. A mode can be low because its atoms are heavy, so these shares needn't show which atom is held most loosely.", "A separate calculation of its harmonic spectrum, by frozen waves, found no imaginary mode at its own wavevectors.", "The remaining notes are on the crystal's structure and ground state.", "Learned potentials relaxed some other structures of this formula and put them higher, and DFT didn't calculate them, so one may still be lower."]}, "run_times": {"this_property": ["Drawing of randomly displaced supercells: 2 s on 4 vCPUs (AMD EPYC).", "Our DFT code, r²SCAN+U single point, 74 runs: from 12 s (60 atoms, 12 k-points) to 49 s (100 atoms, 18 k-points) on 16 vCPUs, summing to 29 min.", "Our DFT code, r²SCAN+U DFPT permittivity and Born charges with their ground state (20 atoms, 72 k-points, 288-point k-mesh for the field's response in a reduced basis): 2.7 min on 16 vCPUs (AMD EPYC).", "phono3py and FourPhonon, phonon Boltzmann transport with three-phonon scattering and randomly sampled four-phonon processes, after a fit of force constants to given forces (20 atoms, 315 three-phonon q-points): 4.5 min on 16 vCPUs (Intel Xeon).", "Together these used 9.6 vCPU-hours."]}}